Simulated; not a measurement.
{"formula": "Ba2IrNbO6", "space_group": "Fm-3m", "property": "refractive index and optical absorption", "method": {"name": "r²SCAN by independent particles, moved to HSE06's gap, without excitons, local fields, phonons or spin–orbit coupling", "program": "dft", "known_error": "In our tests on 54 crystals with direct gaps over 1.2 eV, it missed the refractive index measured below the gap by 3% on average, while Abbe numbers were about a quarter too high, and absorption near the edge was often only half the measured."}, "notes": ["If p, d or f levels of Ir form a band edge, spin–orbit coupling mixes them, which can brighten a weak or forbidden transition, though not one that parity forbids.", "If this gap lies between the filled and the empty d levels of Ir, excitations within that shell can absorb light far below it.", "The onsets share the error of HSE06's gap. We have no test on such crystals, and in our tests on nine compounds of Pd, Pt or Ir without moments, none an oxide, fluoride or chloride, HSE06 missed the measured gap by 0.3 eV on average, either way.", "The remaining notes are on the crystal's structure and ground state.", "In our tests on compounds of Rh, Ir, Pd, Pt or Au with oxygen or a halogen, the gap in r²SCAN was typically 30 to 50% narrower than HSE06's, which may itself be too wide.", "With spin–orbit coupling a gap in r²SCAN is usually too narrow, so it needn't be nearer the real one than the gap without."], "caution": "Some of these results are doubtful; see the notes after them.", "values": {"refractive_index_at_long_wavelengths": 2.42, "electronic_permittivity": 5.86, "refractive_index_at_589_nm": 2.55, "abbe_number": 13, "onset_of_direct_absorption_at_1_per_μm_eV": 3.68, "onset_above_band_gap_eV": 0.73, "onset_of_direct_absorption_at_10_per_μm_eV": 3.9, "direct_absorption_at_589_nm_per_μm": 0, "efficiency_of_an_ideal_solar_cell_0.5_μm_thick_by_direct_absorption_percent": 1.2}, "structure": {"cell": {"a": 8.113}, "sites": [["Ba", "8c", 0.25, 0.25, 0.25], ["Ir", "4a", 0, 0, 0], ["Nb", "4b", 0.5, 0.5, 0.5], ["O", "24e", 0.2542, 0, 0]], "relaxed_in": "r²SCAN", "starting_structure": "a calculated one from the Alexandria database"}, "ground_state": {"method": "r²SCAN", "program": "dft", "energy_above_hull_meV_per_atom": 10, "magnetic_order": "none"}, "notes_on_the_results": {"notes": ["Every transition is moved up by 1.26 eV, which makes the least direct gap 2.96 eV, as in HSE06. That is also its band gap, to within 0.02 eV.", "The transition across r²SCAN's least direct gap, at X, is forbidden or nearly so: its Kane energy 2|p|²/m is under 0.01 eV. The first transition at that point whose mean Kane energy is 1 eV or more lies 2.99 eV higher.", "Direct absorption that is under 1 per μm, but can still matter in a thick piece, begins at the least direct gap of 2.96 eV.", "Up to 10 eV, the mean ε₂, smoothed, has peaks of 18 at 4.0 eV and 8.0 at 6.9 eV.", "Sunlight (AM1.5G) offers 2.1 mA/cm² above the band gap of 2.96 eV, of which a film 500 nm thick on a mirror, with no reflection at its front, absorbs 0.5. With only the radiative loss of a perfect absorber with that gap, a film's efficiency would be 1.2%.", "Spin–orbit coupling, which is left out, narrows the least direct gap by 0.15 eV, and may move the onsets by as much."]}, "run_times": {"this_property": ["HSE06 single point (10 atoms, 4×4×4 k-mesh): 12 s on 16 vCPUs (AMD EPYC).", "r²SCAN single point with independent-particle optics, 2 runs (10 atoms, 5×5×5 k-mesh): 8 s (1 k-point for the optics, 35 empty bands) and 59 s (50 empty bands) on 4 vCPUs (AMD EPYC).", "Together these used 7.7 vCPU-minutes."]}}